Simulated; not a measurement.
{"formula": "Nb2MoIr", "space_group": "P4/mmm", "property": "optical response and colour of a metal", "method": {"name": "r²SCAN", "program": "dft", "known_error": "In our tests on 21 metals, its reflectance near 633 nm missed the measured one by 4 percentage points in the median, but by 19 to 28 in copper, TiN and AuAl₂, and in an earlier test by 38 in VN."}, "notes": ["The spectrum is that of independent particles, without local fields or spin–orbit coupling. The free electrons' damping isn't calculated, but taken as 0.1 eV. The transitions between bands are smeared by 0.1 eV, and their lifetimes, which would smooth peaks and dips, are left out.", "A reflectance is a flat surface's at normal incidence, and the colour is that of its mirror reflection in daylight. They and ε are means over polarisations. The film is free-standing and has that mean ε, and the sunlight is AM1.5G. The sphere is far smaller than the wavelength, and a value for a range is a mean over photon energy.", "The lowest plasmon is taken as the first energy at which ε₁ rises through zero with an ε₂ under 2, or under 5 if that zero is sharp. The strongest peak of energy loss can lie far higher. Over 8 eV ε₁ often grazes zero, so the plasmon can be many eV wide, and another zero could have counted. Its energy hasn't been tested against measurement."], "structure": {"cell": {"a": 3.233, "c": 6.288}, "sites": [["Nb", "2g", 0, 0, 0.246], ["Mo", "1c", 0.5, 0.5, 0], ["Ir", "1d", 0.5, 0.5, 0.5]], "relaxed_in": "r²SCAN", "starting_structure": "a calculated one from the Alexandria database"}, "values": {"unscreened_plasma_energy_of_free_electrons_eV": 5.09, "least_unscreened_plasma_energy_over_polarisations_eV": 5.02, "polarisation_of_plasmon_and_onset": "none, as they are those of the mean ε", "lowest_plasmon_eV": 11.78, "interband_onset_eV": null, "reflectance_percent": {"450 nm": 56, "550 nm": 64, "633 nm": 68, "650 nm": 69}, "permittivity_at_633_nm": {"ε1": -11, "ε2": 37}, "interband_ε2": {"0.5 eV": 72, "0.75 eV": 60, "1 eV": 48, "1.25 eV": 48, "1.5 eV": 53, "2 eV": 35, "3 eV": 21, "5 eV": 17}, "plasmonic_quality_−ε1/ε2_at_633_nm": 0.29, "colour_CIELAB": {"L*": 84, "a*": 1, "b*": 7, "C*": 7}, "sunlight_absorbed_by_an_opaque_piece_percent": 34, "daylight_through_a_10_nm_film_percent": 14, "width_of_hyperbolic_range_eV": 0.0, "absorption_of_a_small_sphere_in_water_um2_per_um3": {"400 to 700 nm": 10, "700 to 1350 nm": 2.6}, "mean_interband_ε2_from_800_to_2500_nm": 55}, "ground_state": {"method": "r²SCAN", "program": "dft", "energy_above_hull_meV_per_atom": 67, "magnetic_order": "none"}, "notes_on_the_results": {"notes": ["The free electrons' plasma energy is 5.09 eV (5.1 across c and 5.0 along c). The mean ε₁ first rises through zero at 0.93 eV, but with an ε₂ of 52 that is too damped to count as a plasmon. The lowest zero that is sharp, or has little loss, is the plasmon at 11.78 eV.", "The mean ε₂ of the transitions between bands is already over 1 at 0.3 eV, the lowest energy that is looked at, so no onset is given. A clear window, in which it stays under 1 just above the plasmon, is looked for only where the plasmon lies under 5 eV.", "The absorption of a small sphere of it in water has no strong, clear peak between 0.5 and 5 eV, but rises to 29 μm² per μm³ by 5 eV. The sphere's plasmon needs ε₁ near −3.5 and a small ε₂.", "From 2.79 eV to 3.43 eV, ε₁ is negative for one polarisation and positive for another, and that is the widest of several such stretches. But to count as hyperbolic it has to be larger in size than ε₂ in both, and no such range is 0.05 eV wide. Within that stretch it comes nearest at 3.20 eV, where ε is −1.6 + 21i across c and 1.6 + 21i along c.", "The remaining notes are on the crystal's structure and ground state.", "Another structure of this formula, one built by analogy with a form of Ta₂MoIr, in space group Fm-3m, lies 10 meV per atom below the crystal."]}, "run_times": {"this_property": ["r²SCAN single point with independent-particle optics (4 atoms, 968 k-points, 484-point k-mesh for the optics, 72 bands, k·p interpolation between the k-points): 48 s on 4 vCPUs (Intel Xeon)."]}}